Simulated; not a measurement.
{"formula": "C17H16N2", "space_group": "P-1", "property": "electric field gradients and quadrupole couplings", "method": {"name": "r²SCAN+rVV10", "program": "dft", "known_error": "In our tests on 74 crystals, 83 quadrupole couplings of various elements lay typically 10% from the measured ones, and within 25% four times in five, though small ones can be far off."}, "notes": ["The gradients are for atoms at rest. Vzz is the tensor's principal value of largest size. A coupling is the size of eQVzz/h, for the isotope's tabulated quadrupole moment Q (Stone, IAEA, INDC(NDS)-0833, 2021). A site's number counts its element's sites in the structure's order.", "Our tests had no ²H, and no ¹⁴N in a molecule. Where water or a CH₃, NH₃ or NH₄ group turns, a measured coupling is an average, and can be far smaller.", "The remaining notes are on the crystal's structure and ground state.", "In a crystal of molecules, the gap in r²SCAN+rVV10 was typically 35 to 45% narrower than by G₀W₀ in our tests."], "structure": {"cell": {"a": 7.842, "b": 8.358, "c": 9.931, "alpha": 82.32, "beta": 89.11, "gamma": 79.53}, "sites": [["C", "2i", 0.0334, 0.3086, 0.4294], ["C", "2i", 0.0175, 0.754, 0.6836], ["C", "2i", 0.0449, 0.7225, 0.4459], ["C", "2i", 0.1475, 0.848, 0.6713], ["C", "2i", 0.1803, 0.2139, 0.9666], ["C", "2i", 0.1766, 0.8158, 0.4332], ["C", "2i", 0.1972, 0.3761, 0.9703], ["C", "2i", 0.2272, 0.8778, 0.5472], ["C", "2i", 0.2529, 0.9122, 0.0635], ["C", "2i", 0.2574, 0.8536, 0.3002], ["C", "2i", 0.2729, 0.0882, 0.0575], ["C", "2i", 0.3091, 0.4137, 0.0644], ["C", "2i", 0.3867, 0.1259, 0.152], ["C", "2i", 0.4061, 0.289, 0.1527], ["C", "2i", 0.4272, 0.2543, 0.6216], ["C", "2i", 0.4419, 0.8776, 0.3005], ["C", "2i", 0.4367, 0.4236, 0.6601], ["H", "2i", 0.0059, 0.6752, 0.357], ["H", "2i", 0.0454, 0.269, 0.2197], ["H", "2i", 0.0929, 0.1842, 0.8936], ["H", "2i", 0.1351, 0.3816, 0.42], ["H", "2i", 0.1238, 0.4732, 0.8994], ["H", "2i", 0.1869, 0.9009, 0.7569], ["H", "2i", 0.1715, 0.8971, 0.9796], ["H", "2i", 0.3268, 0.9532, 0.5389], ["H", "2i", 0.3223, 0.5402, 0.0673], ["H", "2i", 0.2998, 0.2226, 0.6435], ["H", "2i", 0.3355, 0.5173, 0.6078], ["H", "2i", 0.3805, 0.8334, 0.0564], ["H", "2i", 0.4188, 0.4244, 0.7693], ["H", "2i", 0.4379, 0.542, 0.3667], ["H", "2i", 0.4488, 0.2552, 0.5122], ["H", "2i", 0.4976, 0.3145, 0.2241], ["N", "2i", 0.1676, 0.8679, 0.1912], ["N", "2i", 0.4936, 0.0045, 0.2375]], "relaxed_in": "r²SCAN+rVV10", "starting_structure": "a measured one from the Crystallography Open Database"}, "values": {"sites": {"C1": {"Vzz_1e21_V_per_m2": 2.94, "asymmetry": 0.16}, "C2": {"Vzz_1e21_V_per_m2": 3.23, "asymmetry": 0.07}, "C3": {"Vzz_1e21_V_per_m2": 2.96, "asymmetry": 0.14}, "C4": {"Vzz_1e21_V_per_m2": 3.18, "asymmetry": 0.04}, "C5": {"Vzz_1e21_V_per_m2": 3.11, "asymmetry": 0.12}, "C6": {"Vzz_1e21_V_per_m2": 2.4, "asymmetry": 0.51}, "C7": {"Vzz_1e21_V_per_m2": 2.86, "asymmetry": 0.12}, "C8": {"Vzz_1e21_V_per_m2": 2.99, "asymmetry": 0.19}, "C9": {"Vzz_1e21_V_per_m2": 2.1, "asymmetry": 0.54}, "C10": {"Vzz_1e21_V_per_m2": 2.89, "asymmetry": 0.28}, "C11": {"Vzz_1e21_V_per_m2": 2.46, "asymmetry": 0.49}, "C12": {"Vzz_1e21_V_per_m2": 2.94, "asymmetry": 0.14}, "C13": {"Vzz_1e21_V_per_m2": -2.48, "asymmetry": 0.7}, "C14": {"Vzz_1e21_V_per_m2": 2.65, "asymmetry": 0.22}, "C15": {"Vzz_1e21_V_per_m2": -0.87, "asymmetry": 0.63}, "C16": {"Vzz_1e21_V_per_m2": 3.46, "asymmetry": 0.3}, "C17": {"Vzz_1e21_V_per_m2": 0.88, "asymmetry": 0.22}, "H1": {"Vzz_1e21_V_per_m2": 2.88, "asymmetry": 0.05, "isotope": "2H", "quadrupole_coupling_size_MHz": 0.199, "highest_NQR_line_MHz": 0.152}, "H2": {"Vzz_1e21_V_per_m2": 2.86, "asymmetry": 0.05, "isotope": "2H", "quadrupole_coupling_size_MHz": 0.198, "highest_NQR_line_MHz": 0.151}, "H3": {"Vzz_1e21_V_per_m2": 2.66, "asymmetry": 0.07, "isotope": "2H", "quadrupole_coupling_size_MHz": 0.184, "highest_NQR_line_MHz": 0.141}, "H4": {"Vzz_1e21_V_per_m2": 2.89, "asymmetry": 0.05, "isotope": "2H", "quadrupole_coupling_size_MHz": 0.2, "highest_NQR_line_MHz": 0.153}, "H5": {"Vzz_1e21_V_per_m2": 2.88, "asymmetry": 0.06, "isotope": "2H", "quadrupole_coupling_size_MHz": 0.199, "highest_NQR_line_MHz": 0.153}, "H6": {"Vzz_1e21_V_per_m2": 2.89, "asymmetry": 0.05, "isotope": "2H", "quadrupole_coupling_size_MHz": 0.2, "highest_NQR_line_MHz": 0.152}, "H7": {"Vzz_1e21_V_per_m2": 2.73, "asymmetry": 0.04, "isotope": "2H", "quadrupole_coupling_size_MHz": 0.189, "highest_NQR_line_MHz": 0.143}, "H8": {"Vzz_1e21_V_per_m2": 2.87, "asymmetry": 0.06, "isotope": "2H", "quadrupole_coupling_size_MHz": 0.199, "highest_NQR_line_MHz": 0.152}, "H9": {"Vzz_1e21_V_per_m2": 2.89, "asymmetry": 0.06, "isotope": "2H", "quadrupole_coupling_size_MHz": 0.2, "highest_NQR_line_MHz": 0.153}, "H10": {"Vzz_1e21_V_per_m2": 2.74, "asymmetry": 0.03, "isotope": "2H", "quadrupole_coupling_size_MHz": 0.189, "highest_NQR_line_MHz": 0.143}, "H11": {"Vzz_1e21_V_per_m2": 2.78, "asymmetry": 0.03, "isotope": "2H", "quadrupole_coupling_size_MHz": 0.192, "highest_NQR_line_MHz": 0.145}, "H12": {"Vzz_1e21_V_per_m2": 2.59, "asymmetry": 0.03, "isotope": "2H", "quadrupole_coupling_size_MHz": 0.179, "highest_NQR_line_MHz": 0.136}, "H13": {"Vzz_1e21_V_per_m2": 2.77, "asymmetry": 0.03, "isotope": "2H", "quadrupole_coupling_size_MHz": 0.191, "highest_NQR_line_MHz": 0.145}, "H14": {"Vzz_1e21_V_per_m2": 2.79, "asymmetry": 0.03, "isotope": "2H", "quadrupole_coupling_size_MHz": 0.193, "highest_NQR_line_MHz": 0.146}, "H15": {"Vzz_1e21_V_per_m2": 2.71, "asymmetry": 0.03, "isotope": "2H", "quadrupole_coupling_size_MHz": 0.187, "highest_NQR_line_MHz": 0.142}, "H16": {"Vzz_1e21_V_per_m2": 2.88, "asymmetry": 0.06, "isotope": "2H", "quadrupole_coupling_size_MHz": 0.199, "highest_NQR_line_MHz": 0.152}, "N1": {"Vzz_1e21_V_per_m2": -9.22, "asymmetry": 0.25, "Vzz_axis": "at 53° to its shortest bond (to C)", "isotope": "14N", "quadrupole_coupling_size_MHz": 4.56, "highest_NQR_line_MHz": 3.7}, "N2": {"Vzz_1e21_V_per_m2": -9.07, "asymmetry": 0.26, "Vzz_axis": "at 58° to its shortest bond (to C)", "isotope": "14N", "quadrupole_coupling_size_MHz": 4.49, "highest_NQR_line_MHz": 3.66}}}, "ground_state": {"method": "r²SCAN+rVV10", "program": "dft", "energy_above_hull_meV_per_atom": 181, "magnetic_order": "none"}, "notes_on_the_results": {"notes": ["By Löwdin's projections, N1's p orbital along the axis of Vzz holds 1.59 electrons, and the two across it 1.13 each on average; N2's p orbital along the axis of Vzz holds 1.59 electrons, and the two across it 1.15 each on average. These counts move charge from anions to cations, so they compare only between sites with like neighbours, and to about 0.03 electron. In our tests such counts followed large changes of a gradient, but not always those of about 10%.", "The remaining notes are on the crystal's structure and ground state.", "Its volume ends 7% smaller than in the measured structure from which it began. The calculation leaves out thermal and zero-point expansion."]}, "run_times": {"this_property": ["r²SCAN+rVV10 single point with electric field gradients (70 atoms, 64 k-points): 35 s on 16 vCPUs (Intel Xeon).", "r²SCAN+rVV10 single point (70 atoms, 64 k-points): 46 s on 16 vCPUs (Intel Xeon).", "Together these used 22 vCPU-minutes."]}}